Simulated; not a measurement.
{"formula": "InGa2As3", "space_group": "Cc", "property": "surface energy and band edges", "of": {"face": "(1 1 -1)", "terminations": ["InGa, with 2 As at 0.38 Å beneath it as cut", "As, with As at 0.09 Å and 2 Ga at 0.47 Å beneath it as cut"]}, "method": {"name": "r²SCAN+rVV10 on a slab", "program": "dft"}, "notes": ["The cut breaks 7.2 Ga–As (2.44 to 2.46 Å) and 3.6 In–As (2.60 to 2.62 Å) bonds per nm², for the two new faces together.", "The slab's two sides differ, so its energy and stress are their means, and any pair of numbers is in the order of the terminations.", "The slab is bare and stoichiometric. A learned potential (PET-OMat) chose its cut."], "caution": "Some of these results are doubtful; see the notes after them.", "values": {"mean_surface_energy_J_per_m2": null, "ionisation_energy_eV": null, "electron_affinity_eV": null}, "structure": {"cell": {"a": 7.085, "b": 12.295, "c": 7.073, "beta": 109.27}, "sites": [["In", "4a", 0, 0.086, 0], ["Ga", "4a", 0.0003, 0.417, -0.0001], ["Ga", "4a", 0.4992, 0.246, -0.0006], ["As", "4a", 0.364, 0.4071, 0.1102], ["As", "4a", 0.3675, 0.2399, 0.6302], ["As", "4a", 0.3918, 0.0817, 0.1321]], "relaxed_in": "r²SCAN+rVV10", "starting_structure": "a calculated one from the Alexandria database", "slab": {"atoms": 36, "thickness_A": 15.7, "surface_cell": {"a": 7.1, "b": 8.19, "gamma": 106.8}}}, "ground_state": {"method": "r²SCAN+rVV10", "program": "dft", "energy_above_hull_meV_per_atom": 11, "magnetic_order": "none"}, "notes_on_the_results": {"notes": ["As cut, the slab has an electric field inside, from a polar cut or from charge that passes between its sides, and it wasn't relaxed. Another termination of this face needn't have one. Such a field tilts a slab's levels, and makes its energy depend on its thickness. So its figures are unreliable, and none is given as a value.", "The remaining notes are on the crystal's structure and ground state.", "At its size, the gap in r²SCAN+rVV10 is typically 20 to 40% too narrow, by our tests, and can be under half the real one."], "on_the_method": {"known_error": "None applies, since it gives no value."}}, "run_times": {"this_property": ["The learned potential PET-OMat, first guess at the structure, which DFT may not use (12 atoms): 11 s on 4 vCPUs (AMD EPYC).", "The learned potential PET-OMat, screening and relaxations of candidate slabs, 5 runs (at most 128 atoms): from 69 s (1 face) to 4.3 min (14 faces) on 16 vCPUs, summing to 11 min.", "r²SCAN+rVV10 relaxation in a fixed cell (24 atoms, 16 k-points, cell with vacuum, 4 steps): 2.0 min on 4 vCPUs (Intel Xeon 6975P-C).", "r²SCAN+rVV10 single point, 3 runs: from 17 s (12 atoms, 96 k-points) to 1.8 min (24 atoms, 16 k-points, cell with vacuum) on 4 vCPUs, summing to 3.0 min.", "r²SCAN+rVV10 relaxation in a fixed cell, 3 runs (cell with vacuum): from 44 s (60 atoms, 4 k-points, 4 steps) to 2.5 min (96 atoms, 4 k-points, 4 steps) on 16 vCPUs (AMD EPYC), summing to 4.1 min.", "r²SCAN+rVV10 single point, 25 runs: from 15 s (12 atoms, 112 k-points) to 5.2 min (72 atoms, 40 k-points, cell with vacuum) on 16 vCPUs (AMD EPYC), summing to 42 min.", "r²SCAN+rVV10 single point, 3 runs: from 21 s to 32 s (both of those: 12 atoms, 96 k-points) on 4 vCPUs (AMD EPYC), summing to 84 s.", "r²SCAN+rVV10 single point with band energies, 2 runs (cell with vacuum): 54 s (36 atoms, 16 k-points, bands at 20 k-points) and 4.8 min (96 atoms, 9 k-points, bands at 12 k-points) on 16 vCPUs (AMD EPYC).", "r²SCAN+rVV10 single point with band energies (12 atoms, 4×4×4 k-mesh, bands at 1 k-point): 19 s on 4 vCPUs (AMD EPYC).", "HSE06 single point with band energies (12 atoms, 4×4×4 k-mesh, bands at 2 k-points): 58 s on 16 vCPUs (AMD EPYC).", "HSE06 single point, 2 runs (cell with vacuum): 72 s (24 atoms, 9 k-points) and 4.8 min (60 atoms, 4 k-points) on 16 vCPUs (AMD EPYC).", "Together these used 19 vCPU-hours.", "These runs were for 8 cuts of its faces together."]}}